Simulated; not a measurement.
{"formula": "SrRhBi2", "space_group": "Cmcm", "property": "orbital make-up of the electronic states", "method": {"name": "r²SCAN+rVV10, with Löwdin's projections of the states", "program": "our DFT code", "known_error": "In our tests on 61 crystals, our DFT code and VASP agreed within 0.05 eV on a centre and 1 point on a share nine times in ten, but another choice of orbitals often changes a share by 10 to 60% of itself, and typically moves a centre by 0.1 eV, or by 0.3 for an early metal's d and 0.7 for a metal's p."}, "notes": ["Our DFT code projects the states on free atoms' orbitals, made orthogonal by Löwdin's method, and our own script averages over energy, so counts and shares are approximate.", "A shell's centre is the mean energy of the middle 80% of its filled states, over all its element's atoms, and its marks are the means around their 10% and 90% points. Its count includes its share of the bonds, so a formally empty shell has one too.", "Energies are from the Fermi level, and states are counted down to −12 eV, or −17 for Bi 6s and Bi 6p. A shell may have gaps between its marks, so its centre is a mean and needn't be a level. Weight in a distant band can pull a mark far out, and the centre too.", "Densities of states are of both spins, and are converged to about 5%, except beside narrow peaks and in dips. Those at the Fermi level are averaged over about 0.1 eV, so beside a steep edge they take in its tail.", "The rest of the states lies in shells that aren't named, such as most elements' outer s, or in no orbital, as between the atoms. Most metals' empty p shells aren't projected on, so their neighbours' counts and shares take in part of that weight.", "The empty d shell of Sr is projected on for the shares, and not for the counts.", "The d shell of Sr is wide enough to take in part of the neighbours' states, so its weight at the Fermi level can be too high.", "These states are calculated without spin–orbit coupling, which would split Bi 6p."], "values": {"filled_shells": {"Rh 4d": {"electrons_per_atom": 8.6, "centre_eV": -2.26, "lower_mark_eV": -3.9, "upper_mark_eV": -0.8}, "Bi 6s": {"electrons_per_atom": 1.8, "centre_eV": -11.21, "lower_mark_eV": -12.4, "upper_mark_eV": -6.7}, "Bi 6p": {"electrons_per_atom": 3.6, "centre_eV": -2.96, "lower_mark_eV": -5.2, "upper_mark_eV": -0.7}}, "states_at_the_fermi_level_per_eV_per_atom": 0.39, "mean_states_per_eV_per_atom_in_ranges_from_the_fermi_level": {"−1.5 to 0 eV": 0.7, "−0.3 to 0 eV": 0.51, "0 to 0.3 eV": 0.38, "0 to 1.5 eV": 0.45}, "shares_at_the_fermi_level_percent": {"Bi 6p": 41, "Rh 4d": 36, "Sr 4d": 13, "Bi 6s": 5, "the rest": 5}, "states_at_the_fermi_level_per_eV_per_atom_of_its_element": {"Sr 4d": 0.21, "Rh 4d": 0.55, "Bi 6s": 0.04, "Bi 6p": 0.32}}, "structure": {"cell": {"a": 4.737, "b": 19.08, "c": 5.002}, "sites": [["Sr", "4c", 0, 0.1097, 0.25], ["Rh", "4c", 0, 0.3155, 0.25], ["Bi", "4c", 0, 0.4527, 0.25], ["Bi", "4c", 0, 0.7457, 0.25]], "relaxed_in": "r²SCAN+rVV10", "starting_structure": "a calculated one from the Alexandria database"}, "ground_state": {"method": "r²SCAN+rVV10", "program": "our DFT code", "energy_above_hull_meV_per_atom": 48, "magnetic_order": "none"}, "notes_on_the_results": {"notes": ["Within 1.5 eV of the Fermi level the density of states, per eV and atom and averaged over about 0.1 eV, is highest (0.98) at −1.35 eV. Within 1.5 eV of the Fermi level it is lowest (0.34) at +0.05 eV.", "The remaining notes are on the crystal's structure and ground state.", "Another structure of this formula, one from Alexandria in space group Immm, lies 13 meV per atom below the crystal."]}, "run_times": {"this_property": ["Our DFT code, r²SCAN+rVV10 single point with density of states, 2 runs (8 atoms, 448 k-points, 2,548-point k-mesh for the density of states): 69 to 76 s each on 16 vCPUs (Intel Xeon).", "Of these, the runs added for the analysis of the shells (methods run: r²SCAN+rVV10) used 18 vCPU-minutes.", "Of these, the runs added for the analysis of the Fermi level (methods run: r²SCAN+rVV10) used 20 vCPU-minutes.", "A calculation may also rest on runs that weren't added for it."]}}